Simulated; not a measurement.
{"material": "amorphous SiO₂/largely crystalline HfO₂ with an oxide layer of 75% Ti and 25% Dy", "family": "dipole layers between amorphous silica and largely crystalline hafnia", "design": {"dopant": "Dy", "codopant": "Ti", "share": 75}, "added_cations_1e14_per_cm2": {"Dy": 1.81, "Ti": 5.44}, "method": "Learned potentials made this structure. NEP89 quenched the two films, and PET-MAD relaxed them, and then, with every mass set to 25 u, melted the middle of the stack at 5000 K, held it at 3200 K for 4.5 ps, cooled it to 1400 K in 9 ps and then to 100 K, and relaxed it. r²SCAN in our DFT code at 500 eV (PAW, Γ point, dipole correction) then relaxed it for up to 12 steps, towards 0.12 eV/Å. Atoms tagged 0 stayed where the potentials put them, and those tagged 2 moved as one body. The undoped stacks' and crystalline oxides' values were calculated beforehand in our DFT code, with the same PAW files. A threshold shift is the vacuum step of a blank, which is the same stack with a layer of HfO₂, less this stack's. The learned potential is poor for open 4f shells, so it melted Y in place of Dy, and only the DFT relaxation tells the two apart. There Dy is trivalent, with its 4f electrons held in the core, so their levels are left out of the gap.", "check_against_measurements": "This method missed its check: for six elements, differences between mean shifts were 0.32 V off, where 0.25 was allowed and predicting no change gives 0.44. That supports a large change's direction, and not its size. The other quantities are unchecked. Measured with Dy alone, in other stacks: about −0.25 V from a 1 nm cap, of which an unknown share reached the interface (Van Elshocht et al., Journal of Vacuum Science and Technology B 27, 209, 2009). Measured with Ti alone, in other stacks: about +0.25 V for 1 nm of its oxide (Maeng et al., Applied Physics Letters 96, 082905, 2010).", "limits": "There is no silicon channel, gate metal or fixed charge, and the layer was put at the interface by hand. The potentials have no explicit long-range electrostatics. PET-MAD's energies favour large dipoles more than r²SCAN's do, so it probably exaggerates differences between layers. The slab's free faces can set its gap. The melt's height is fixed by an assumed volume for each oxide, which the added thickness mostly repeats.", "note": "This is one small glass. Its step scatters from glass to glass by 0.6 to 1.2 V, depending on the layer, so only the mean of many is a prediction. A state's shares are as our DFT code divides it among the atoms, and another division would give other shares.", "caution": "Some of these results are doubtful; see the notes after them.", "zero_of_the_shifts": "The blank only adds HfO₂ to HfO₂, which should shift nothing, yet its vacuum step lies 0.26 ± 0.05 V from that of the stack with no layer, for an unknown cause. So the zero of these shifts is unsure by about that much, and those from the blank were mostly more negative than the measured ones. This layer's mean shift is negative from the blank and positive from the stack with no layer, so the calculation doesn't show which way it moves a threshold.", "threshold_shift_of_all_cells_V": {"mean": -0.011, "standard_error": 0.064, "cells": 127, "mean_from_the_stack_with_no_layer": 0.257}, "r2SCAN": {"vacuum_step_hafnia_less_silica_eV": -0.798, "slab_gap_eV": 2.955, "highest_filled_state_shares": {"Si": 0.0, "O": 0.94, "Hf": 0.05, "Ti": 0.01, "Dy": 0.0}, "lowest_empty_state_shares": {"Si": 0.01, "O": 0.18, "Hf": 0.02, "Ti": 0.78, "Dy": 0.01}, "threshold_shift_V": -0.449, "largest_force_left_eV_per_angstrom": 0.105, "dopants": {"Dy": {"effective_coordination_number": 4.58, "oxygen_bond_angstrom": 2.282, "share_of_its_oxygens_on_Si": 0.45, "share_of_its_oxygens_on_Hf": 0.36}, "Ti": {"effective_coordination_number": 4.31, "oxygen_bond_angstrom": 1.877, "share_of_its_oxygens_on_Si": 0.42, "share_of_its_oxygens_on_Hf": 0.54}}, "Si_O_Si_bridges": 38, "oxygens_on_one_Si": 20, "O_O_bonds": 0}, "structure_from_the_learned_potentials": {"cell_angstrom": [10.5, 10.5, 29.0], "elements": "Si O O O O O O Si O Si O O Si O Si Si O O O O O O O Si O Si Si Si O Si O O Si O Si O O O Si Si O O O O O O Si Si O O O O O O Si Si O O O O O Si Si O O O O Si O Si O Si Hf O O Hf O O Hf Hf Hf O O Hf O O Hf O O O O O O Hf Hf O O Hf O O O O O O O O Hf O O Hf O O Hf Hf O O Hf O O O O O O Hf O Hf O O O Hf O O O Hf Hf Hf Hf O O O O O Hf Hf Ti O Dy O O O O Ti O O O O Ti O Dy Ti O Ti O O O O Ti", "tags": "11101010101011101001100101010110001111101001011000011100110100110100000121111222111222112121221211121112111222122122121122212111121221212121222211111111111111111111111", "positions_angstrom": [[1.233, 0.403, 19.094], [0.511, 0.63, 10.768], [9.283, 0.104, 15.726], [4.388, 4.452, 6.116], [6.236, 9.88, 17.568], [7.135, 4.186, 6.049], [9.859, 2.871, 11.714], [8.097, 5.47, 6.424], [7.47, 1.877, 12.055], [2.338, 1.19, 5.86], [6.229, 1.302, 9.852], [5.652, 2.505, 7.493], [5.662, 6.286, 9.069], [7.072, 6.374, 9.877], [8.27, 3.279, 11.709], [0.326, 8.301, 8.485], [8.263, 6.23, 14.363], [5.387, 7.601, 8.094], [7.51, 8.94, 7.027], [6.164, 10.073, 11.881], [5.544, 5.756, 12.535], [2.685, 3.723, 7.828], [7.8, 0.941, 7.618], [0.698, 2.276, 11.051], [9.202, 10.196, 5.472], [6.149, 1.126, 11.462], [0.176, 9.542, 5.803], [9.709, 6.537, 15.025], [9.549, 5.746, 5.724], [1.981, 10.411, 10.241], [0.292, 7.885, 11.836], [5.148, 8.707, 5.832], [6.307, 1.23, 8.265], [0.181, 9.492, 7.417], [10.04, 9.258, 16.255], [2.096, 8.239, 13.945], [9.594, 8.19, 9.516], [4.438, 6.133, 10.092], [8.268, 5.276, 9.59], [5.132, 10.328, 6.088], [7.679, 4.297, 12.796], [1.743, 5.409, 5.888], [5.978, 4.854, 8.33], [1.927, 2.39, 12.131], [0.517, 6.892, 7.695], [2.897, 1.161, 9.613], [4.334, 6.452, 11.69], [0.481, 6.482, 6.121], [0.49, 7.967, 5.335], [2.345, 2.781, 5.403], [3.814, 0.568, 5.543], [4.457, 8.068, 11.848], [1.591, 9.054, 9.388], [9.546, 5.814, 10.449], [2.765, 4.144, 6.258], [6.256, 7.944, 6.763], [7.953, 3.799, 10.183], [2.875, 5.953, 12.189], [8.501, 5.274, 8.0], [4.078, 2.747, 17.51], [6.557, 0.323, 5.425], [7.849, 10.387, 6.356], [5.287, 9.073, 12.824], [6.266, 8.079, 13.679], [1.267, 0.123, 5.231], [1.075, 2.892, 9.58], [5.297, 0.058, 7.714], [2.272, 2.344, 8.574], [1.971, 1.234, 7.444], [5.749, 4.013, 6.939], [7.004, 6.656, 6.144], [9.572, 7.374, 10.949], [10.059, 2.146, 23.334], [9.626, 5.972, 16.542], [7.561, 3.593, 20.07], [8.0, 6.676, 17.948], [7.603, 8.149, 19.623], [3.661, 3.894, 23.761], [2.219, 7.393, 22.239], [4.81, 5.642, 23.327], [2.56, 2.218, 16.12], [4.805, 3.909, 19.768], [1.162, 9.419, 16.345], [10.058, 5.645, 23.342], [6.059, 5.644, 21.742], [6.101, 0.392, 23.708], [8.541, 2.011, 19.469], [10.31, 4.131, 18.747], [8.91, 7.396, 23.769], [9.307, 8.712, 17.643], [8.913, 0.402, 23.769], [7.638, 0.298, 20.101], [8.911, 3.893, 23.764], [4.808, 9.14, 23.332], [9.532, 8.941, 19.706], [0.809, 9.138, 21.757], [1.797, 1.5, 18.033], [2.976, 9.509, 15.308], [6.349, 1.456, 15.619], [0.852, 3.896, 23.707], [4.596, 8.067, 19.443], [6.689, 7.176, 16.65], [2.007, 0.713, 14.421], [3.337, 9.142, 21.945], [9.912, 7.027, 19.758], [2.372, 0.683, 20.202], [4.881, 6.36, 16.366], [8.588, 2.146, 21.945], [0.853, 0.395, 23.707], [7.474, 7.395, 22.235], [9.376, 2.13, 17.602], [3.661, 7.393, 23.76], [10.06, 9.144, 23.344], [0.874, 5.592, 19.569], [8.588, 9.147, 21.958], [3.333, 5.643, 21.944], [6.246, 3.947, 18.255], [0.816, 2.144, 21.752], [3.908, 5.945, 18.042], [4.836, 0.78, 19.18], [0.807, 5.648, 21.755], [3.34, 2.142, 21.95], [6.102, 3.9, 23.707], [3.418, 2.385, 19.43], [3.662, 0.391, 23.763], [5.949, 9.51, 19.523], [10.183, 0.547, 19.601], [4.87, 1.836, 12.17], [6.981, 2.013, 17.983], [7.476, 0.396, 22.241], [2.48, 6.94, 20.146], [8.586, 5.646, 21.954], [6.101, 7.39, 23.703], [4.55, 5.96, 19.955], [7.472, 3.896, 22.235], [2.629, 7.871, 18.296], [4.808, 2.143, 23.34], [8.03, 4.643, 17.664], [6.062, 2.15, 21.757], [0.977, 3.435, 16.211], [0.852, 7.395, 23.717], [6.062, 9.139, 21.75], [2.223, 3.893, 22.234], [2.225, 0.392, 22.236], [3.235, 1.503, 13.067], [1.359, 6.51, 17.883], [6.264, 3.338, 14.399], [3.755, 0.467, 16.456], [9.845, 8.183, 15.022], [8.237, 7.584, 11.858], [3.753, 8.173, 16.598], [9.866, 3.942, 17.011], [6.351, 5.889, 19.01], [0.476, 5.89, 14.254], [3.725, 2.649, 14.459], [2.56, 10.175, 11.745], [2.186, 6.404, 13.811], [1.231, 9.276, 18.921], [0.753, 9.611, 12.893], [5.384, 0.896, 17.265], [2.219, 3.965, 20.092], [8.176, 1.543, 16.241], [3.537, 6.009, 14.898], [8.44, 3.034, 15.374], [4.341, 9.976, 13.803], [5.724, 4.5, 16.221], [7.197, 6.629, 12.979]]}, "structure_after_r2SCAN": {"cell_angstrom": [10.5, 10.5, 29.0], "elements": "Si O O O O O O Si O Si O O Si O Si Si O O O O O O O Si O Si Si Si O Si O O Si O Si O O O Si Si O O O O O O Si Si O O O O O O Si Si O O O O O Si Si O O O O Si O Si O Si Hf O O Hf O O Hf Hf Hf O O Hf O O Hf O O O O O O Hf Hf O O Hf O O O O O O O O Hf O O Hf O O Hf Hf O O Hf O O O O O O Hf O Hf O O O Hf O O O Hf Hf Hf Hf O O O O O Hf Hf Ti O Dy O O O O Ti O O O O Ti O Dy Ti O Ti O O O O Ti", "tags": "11101010101011101001100101010110001111101001011000011100110100110100000121111222111222112121221211121112111222122122121122212111121221212121222211111111111111111111111", "positions_angstrom": [[1.507, 0.377, 18.821], [0.51, 0.68, 10.782], [9.399, 0.107, 15.309], [4.388, 4.452, 6.116], [6.448, 9.838, 17.316], [7.135, 4.186, 6.049], [9.959, 2.97, 11.735], [8.097, 5.47, 6.424], [7.637, 1.844, 11.996], [2.338, 1.19, 5.86], [6.277, 1.28, 9.847], [5.652, 2.505, 7.493], [5.669, 6.282, 9.052], [7.068, 6.34, 9.882], [8.361, 3.287, 11.646], [0.326, 8.301, 8.485], [8.36, 6.209, 14.212], [5.387, 7.601, 8.094], [7.51, 8.94, 7.027], [6.327, 10.028, 11.863], [5.522, 5.704, 12.468], [2.685, 3.723, 7.828], [7.8, 0.941, 7.618], [0.751, 2.317, 11.039], [9.202, 10.196, 5.472], [6.299, 1.086, 11.448], [0.176, 9.542, 5.803], [9.807, 6.542, 14.843], [9.549, 5.746, 5.724], [1.955, 10.424, 10.267], [0.211, 8.003, 11.814], [5.148, 8.707, 5.832], [6.307, 1.23, 8.265], [0.181, 9.492, 7.417], [10.127, 9.316, 15.993], [2.194, 8.247, 13.82], [9.557, 8.208, 9.471], [4.425, 6.113, 10.033], [8.292, 5.277, 9.586], [5.132, 10.328, 6.088], [7.665, 4.334, 12.636], [1.743, 5.409, 5.888], [5.978, 4.854, 8.33], [2.04, 2.447, 12.04], [0.517, 6.892, 7.695], [2.889, 1.161, 9.615], [4.348, 6.448, 11.619], [0.481, 6.482, 6.121], [0.49, 7.967, 5.335], [2.345, 2.781, 5.403], [3.814, 0.568, 5.543], [4.563, 8.063, 11.746], [1.567, 9.066, 9.41], [9.538, 5.86, 10.462], [2.765, 4.144, 6.258], [6.256, 7.944, 6.763], [8.057, 3.759, 10.107], [2.863, 5.998, 12.061], [8.501, 5.274, 8.0], [4.363, 2.737, 17.294], [6.557, 0.323, 5.425], [7.849, 10.387, 6.356], [5.397, 9.025, 12.759], [6.25, 7.976, 13.679], [1.267, 0.123, 5.231], [1.072, 2.911, 9.55], [5.297, 0.058, 7.714], [2.272, 2.344, 8.574], [1.971, 1.234, 7.444], [5.749, 4.013, 6.939], [7.004, 6.656, 6.144], [9.522, 7.437, 10.923], [10.358, 2.118, 23.064], [9.825, 6.038, 16.376], [7.858, 3.557, 19.797], [8.225, 6.622, 17.77], [7.857, 8.091, 19.416], [3.96, 3.866, 23.491], [2.518, 7.365, 21.969], [5.109, 5.615, 23.057], [2.751, 2.252, 15.925], [5.089, 3.854, 19.533], [1.231, 9.544, 16.011], [10.356, 5.617, 23.073], [6.358, 5.616, 21.472], [6.4, 0.364, 23.438], [8.792, 1.99, 19.167], [10.52, 4.093, 18.522], [9.208, 7.368, 23.5], [9.471, 8.821, 17.407], [9.212, 0.374, 23.499], [7.939, 0.237, 19.822], [9.209, 3.866, 23.494], [5.107, 9.112, 23.063], [9.767, 8.95, 19.453], [1.108, 9.11, 21.488], [2.025, 1.537, 17.807], [3.107, 9.522, 15.159], [6.471, 1.464, 15.377], [1.151, 3.868, 23.437], [4.884, 8.016, 19.218], [6.924, 7.158, 16.488], [2.175, 0.806, 14.32], [3.636, 9.114, 21.675], [10.19, 7.034, 19.45], [2.646, 0.632, 19.934], [5.114, 6.394, 16.059], [8.887, 2.118, 21.675], [1.152, 0.367, 23.437], [7.773, 7.367, 21.966], [9.59, 2.112, 17.27], [3.96, 7.365, 23.49], [10.359, 9.116, 23.074], [1.126, 5.555, 19.304], [8.886, 9.119, 21.688], [3.632, 5.615, 21.674], [6.448, 3.915, 17.93], [1.115, 2.116, 21.482], [4.249, 5.933, 17.778], [5.114, 0.744, 18.971], [1.106, 5.62, 21.486], [3.639, 2.114, 21.681], [6.401, 3.872, 23.438], [3.701, 2.349, 19.204], [3.961, 0.363, 23.494], [6.214, 9.477, 19.269], [10.459, 0.521, 19.322], [5.063, 1.845, 12.168], [7.202, 1.992, 17.708], [7.774, 0.368, 21.971], [2.75, 6.882, 19.906], [8.885, 5.618, 21.684], [6.4, 7.362, 23.433], [4.842, 5.884, 19.721], [7.771, 3.868, 21.966], [2.935, 7.809, 18.109], [5.107, 2.115, 23.07], [8.24, 4.575, 17.345], [6.361, 2.122, 21.487], [1.185, 3.476, 15.97], [1.15, 7.367, 23.447], [6.361, 9.111, 21.48], [2.522, 3.865, 21.965], [2.523, 0.364, 21.967], [3.319, 1.474, 12.923], [1.676, 6.443, 17.634], [6.191, 3.275, 14.109], [3.925, 0.453, 16.301], [9.952, 8.191, 14.788], [8.159, 7.628, 11.789], [3.949, 8.179, 16.368], [10.071, 3.921, 16.785], [6.642, 5.798, 18.808], [0.527, 5.859, 14.048], [3.892, 2.682, 14.279], [2.55, 10.219, 11.769], [2.245, 6.411, 13.706], [1.542, 9.258, 18.593], [0.696, 9.619, 13.006], [5.591, 0.862, 17.028], [2.501, 3.95, 19.823], [8.332, 1.579, 15.906], [3.619, 5.978, 14.737], [8.608, 3.015, 15.027], [4.444, 9.987, 13.666], [5.904, 4.519, 15.917], [7.218, 6.546, 12.881]]}, "notes_on_the_results": {"known_limit": "Where our DFT code holds a lanthanide's 4f shell in the core, it uses pslibrary's PAW files with an added f projector. That projector was set by agreement with VASP, so a repeat in VASP isn't wholly independent. "}, "run_times": ["melt and quench of 2 cells with the learned potential PET-MAD, 64 runs (167 atoms): 2,048 to 5,146 s each on 4 vCPUs (AMD EPYC, Intel Xeon).", "r²SCAN relaxation in our DFT code, 127 runs (167 atoms): 100 to 1,174 s each on 16 vCPUs (AMD EPYC, Intel Xeon).", "HSE06 single point in our DFT code, 4 runs (167 atoms): 507 to 1,115 s each on 16 vCPUs (AMD EPYC, Intel Xeon)."]}